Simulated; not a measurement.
{"series": "Crystals of Al with 3 ligands bound by 2 N", "what_changes": "the ligands, or the crystal's form", "about": "These values are gathered from the members' own records, and the series may have further members that aren't given here. A pair of members is compared in the methods that have both. The methods disagree on it if two put it in opposite orders, each by more than any stated margin, and it's otherwise too close to tell if one is within that margin. Signs are counted likewise. A percentage is null where the mean size is within the margin. Agreement between methods doesn't show that they're right.", "quantities": [{"quantity": "the static energy of sublimation, in kJ/mol", "methods_and_checks": ["Plane-wave PAW DFT in VASP 6.6.1, at 520 eV, without spin–orbit coupling. rev-vdW-DF2 relaxed the crystal, with its cell and in its starting symmetry unless a mode at Γ proved clearly unstable, and the free molecule. r²SCAN-D4, r²SCAN+rVV10 and, in all but the dearest crystals, PBE0-D4 are single points on those structures. The compound is taken to stay this crystal and to evaporate whole: melting, other crystal forms, the loss of a ligand and decomposition weren't calculated, so a value doesn't show that it can be sublimed. In a check against measurements, rev-vdW-DF2 met our marks for enthalpies and temperatures, but missed our mark for changes between like compounds. They're mostly halides, carbonyls, cyclopentadienyls and β-diketonates, with no amide or alkoxide. Some vibrations, single points and gases' shapes were redone after its first scores. On 69 measured crystals the enthalpy's mean error was 13% in rev-vdW-DF2, 13% in r²SCAN-D4, 19% in r²SCAN+rVV10 and 11% in PBE0-D4, with biases of +8%, +3%, +17% and +3%. Part of that is the measurements', as two of one compound differ by 13% on average, in the 39 that have several. In rev-vdW-DF2 the change between 92 like pairs was off by 14 kJ/mol (81% of its mean size), with the right sign in 40 of the 53 changes of 10 kJ/mol or more. On 29, the kelvins at which a measured pressure is reached were off by 8%, 12%, 8% and 12%, in that order of methods, and the pressures by a mean 1.0, 1.6, 1.0 and 1.7 powers of ten. For the 16 metal-organics, hypothetical packings included, log10 of the calculated pressure over the measured one averaged +1.2, +1.9, +0.1 and +2.4, and 9 M(acac)3's entropies of sublimation were 12 to 20% too high, which r²SCAN+rVV10's high enthalpies offset. Hypothetical packings were off by 24% in 25 enthalpies and 15% in 6 temperatures, in rev-vdW-DF2. The worst temperature, ZrBr4's, was off by -44%."], "members": [{"member": "Al(iPr-amd)3 (iPr-amd is CC(C)N=C(C)[N-]C(C)C) in R3, hypothetical, packed as its analogue in COD 7043169", "rev-vdW-DF2": 147.1, "r²SCAN-D4": 126.6, "r²SCAN+rVV10": 152.8, "PBE0-D4": 113.7}, {"member": "Al(iPr-guan)3 (iPr-guan is CC(C)N=C(N(C)C)[N-]C(C)C) in P-1, hypothetical, packed as its analogue in COD 7016836", "rev-vdW-DF2": 150.5, "r²SCAN-D4": 130.4, "r²SCAN+rVV10": 157.0, "PBE0-D4": 120.1}, {"member": "Al(C11H24N3)3 (C11H24N3 is CCN(CC)C(=NC(C)C)[N-]C(C)C) in C2/c, hypothetical, packed as its analogue in COD 7028602", "rev-vdW-DF2": 161.0, "r²SCAN-D4": 138.3, "r²SCAN+rVV10": 169.1, "PBE0-D4": 126.7}], "agreement": {"margin": 2.0, "all methods": {"on_each_member's_sign": {"agree": 3, "disagree": 0}, "on_each_pair's_order": {"agree": 3, "disagree": 0}}, "r²SCAN-D4 against rev-vdW-DF2": {"on_each_member's_sign": {"agree": 3, "disagree": 0}, "on_each_pair's_order": {"agree": 3, "disagree": 0}, "mean_difference": -21.1, "mean_absolute_difference_as_percent_of_the_mean_size": 13.8, "mean_absolute_difference_in_changes_between_members_as_percent_of_their_mean_size": 18.7}, "r²SCAN+rVV10 against rev-vdW-DF2": {"on_each_member's_sign": {"agree": 3, "disagree": 0}, "on_each_pair's_order": {"agree": 3, "disagree": 0}, "mean_difference": 6.77, "mean_absolute_difference_as_percent_of_the_mean_size": 4.4, "mean_absolute_difference_in_changes_between_members_as_percent_of_their_mean_size": 17.3}, "PBE0-D4 against rev-vdW-DF2": {"on_each_member's_sign": {"agree": 3, "disagree": 0}, "on_each_pair's_order": {"agree": 3, "disagree": 0}, "mean_difference": -32.7, "mean_absolute_difference_as_percent_of_the_mean_size": 21.4, "mean_absolute_difference_in_changes_between_members_as_percent_of_their_mean_size": 28.1}}}, {"quantity": "the temperature at which the crystal's vapour pressure is 133 Pa, in K", "methods_and_checks": ["Plane-wave PAW DFT in VASP 6.6.1, at 520 eV, without spin–orbit coupling. rev-vdW-DF2 relaxed the crystal, with its cell and in its starting symmetry unless a mode at Γ proved clearly unstable, and the free molecule. r²SCAN-D4, r²SCAN+rVV10 and, in all but the dearest crystals, PBE0-D4 are single points on those structures. The compound is taken to stay this crystal and to evaporate whole: melting, other crystal forms, the loss of a ligand and decomposition weren't calculated, so a value doesn't show that it can be sublimed. Every method shares rev-vdW-DF2's harmonic vibrations. The crystal has no thermal expansion or disorder, which overstates the entropy of sublimation and the pressure. The gas is ideal, with one conformer and any mirror image. Above its melting point the real pressure is the liquid's, which is lower. In a check against measurements, rev-vdW-DF2 met our marks for enthalpies and temperatures, but missed our mark for changes between like compounds. They're mostly halides, carbonyls, cyclopentadienyls and β-diketonates, with no amide or alkoxide. Some vibrations, single points and gases' shapes were redone after its first scores. On 69 measured crystals the enthalpy's mean error was 13% in rev-vdW-DF2, 13% in r²SCAN-D4, 19% in r²SCAN+rVV10 and 11% in PBE0-D4, with biases of +8%, +3%, +17% and +3%. Part of that is the measurements', as two of one compound differ by 13% on average, in the 39 that have several. In rev-vdW-DF2 the change between 92 like pairs was off by 14 kJ/mol (81% of its mean size), with the right sign in 40 of the 53 changes of 10 kJ/mol or more. On 29, the kelvins at which a measured pressure is reached were off by 8%, 12%, 8% and 12%, in that order of methods, and the pressures by a mean 1.0, 1.6, 1.0 and 1.7 powers of ten. For the 16 metal-organics, hypothetical packings included, log10 of the calculated pressure over the measured one averaged +1.2, +1.9, +0.1 and +2.4, and 9 M(acac)3's entropies of sublimation were 12 to 20% too high, which r²SCAN+rVV10's high enthalpies offset. Hypothetical packings were off by 24% in 25 enthalpies and 15% in 6 temperatures, in rev-vdW-DF2. The worst temperature, ZrBr4's, was off by -44%."], "members": [{"member": "Al(iPr-amd)3 (iPr-amd is CC(C)N=C(C)[N-]C(C)C) in R3, hypothetical, packed as its analogue in COD 7043169", "rev-vdW-DF2": 455.0, "r²SCAN-D4": 389.0, "r²SCAN+rVV10": 473.0, "PBE0-D4": 348.0}, {"member": "Al(iPr-guan)3 (iPr-guan is CC(C)N=C(N(C)C)[N-]C(C)C) in P-1, hypothetical, packed as its analogue in COD 7016836", "rev-vdW-DF2": 512.0, "r²SCAN-D4": 440.0, "r²SCAN+rVV10": 535.0, "PBE0-D4": 404.0}], "agreement": {"margin": 5.0, "all methods": {"on_each_member's_sign": {"agree": 2, "disagree": 0}, "on_each_pair's_order": {"agree": 1, "disagree": 0}}, "r²SCAN-D4 against rev-vdW-DF2": {"on_each_member's_sign": {"agree": 2, "disagree": 0}, "on_each_pair's_order": {"agree": 1, "disagree": 0}, "mean_difference": -69.0, "mean_absolute_difference_as_percent_of_the_mean_size": 14.3, "mean_absolute_difference_in_changes_between_members_as_percent_of_their_mean_size": 10.5}, "r²SCAN+rVV10 against rev-vdW-DF2": {"on_each_member's_sign": {"agree": 2, "disagree": 0}, "on_each_pair's_order": {"agree": 1, "disagree": 0}, "mean_difference": 20.5, "mean_absolute_difference_as_percent_of_the_mean_size": 4.2, "mean_absolute_difference_in_changes_between_members_as_percent_of_their_mean_size": 8.8}, "PBE0-D4 against rev-vdW-DF2": {"on_each_member's_sign": {"agree": 2, "disagree": 0}, "on_each_pair's_order": {"agree": 1, "disagree": 0}, "mean_difference": -108.0, "mean_absolute_difference_as_percent_of_the_mean_size": 22.2, "mean_absolute_difference_in_changes_between_members_as_percent_of_their_mean_size": 1.8}}}]}